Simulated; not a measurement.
{"layers_of": "Si", "formula": "Si", "series": "Only the coverage changes.", "face": "NiSi(010)", "about": "Part of a network of reactions for the thermal atomic layer deposition of NiSi on itself. The slab was cut from the crystal at rev-vdW-DF2's lattice (a = 5.156, b = 3.364, c = 5.600 Å), and is 6.7 Å thick, with its lowest 40% of atoms held and Ni and Si outermost. In rev-vdW-DF2 its surface energy is 16% above that of the lowest face that was tried, (111), at chemical potentials midway between those of the film's equilibria with its two neighbouring solids. In rev-vdW-DF2's tests of this slab with Cl, CO and an adatom, a finer k-mesh than the energies' moved an energy of adsorption by up to 0.01 eV (0.9%), a wider cell (where the site was the same) by 0.05 eV (3.9%), and more held layers by 0.03 eV (2.3%), where the percentages are of those energies' mean size. Large adsorbates in the wide cell also shift the top atoms sideways, by up to 0.5 Å, which those tests don't cover. ", "method": "Plane-wave PAW DFT in our DFT code. rev-vdW-DF2 made the structures and vibrations, from starts that learned potentials proposed, and r²SCAN+rVV10, optB88-vdW and RPBE are single points on those structures. optB88-vdW is close kin to rev-vdW-DF2, so their agreement shows little. RPBE has no dispersion, so it binds large fragments too weakly, to the slab and to each other. A star marks what is adsorbed. Energies are electronic, with no zero-point energy unless they say so. PET-MAD ran with D3 dispersion. The slab is Ni40Si40, with its lowest 32 atoms held, in a cell of 1.16 nm² by 22.5 Å, with a dipole correction. Its k-mesh is 2×2 shifted for structures and 3×3 shifted for energies, which are extrapolated from a Gaussian smearing of 0.2 eV. Each energy had a search for lower electronic states. rev-vdW-DF2's also tested for a magnet, and the other methods have spin only where it found one. Each layer is the lowest that was found with every copy whole and touching the slab, and with no atom of the slab over about 1.8 Å from its site. It has to repeat with the cell, so an order that doesn't fit is missed. Copies may not come within bonding distance, of about 1.25 single bonds, except by metal, Si or B atoms, or as bare P. Nothing here tests a layer against breaking up, or against a compound of the film.", "known_errors": ["Against 9 binding energies of H, O and small molecules on Ru, Rh and Ir, derived from measurements, the mean absolute error was 0.33 eV (29% of the mean size) in rev-vdW-DF2, 0.49 (43%) in r²SCAN+rVV10, 0.33 (29%) in optB88-vdW and 0.29 (25%) in RPBE. In rev-vdW-DF2, all of them were too strong. RPBE's error is mostly that of NH₃ and two alkanes, which it binds too weakly or not at all. In rev-vdW-DF2, 7 differences between them of over 0.2 eV (0.61 on average) were 25% off, and 100% had the right sign. So rev-vdW-DF2 missed our pass mark (0.2 eV and 25%, with differences under 50% off and 85% right in sign). Trends between faces are barely tested. No measured case had a halogen, a precursor or a large ligand, or was on Mo or a compound.", "Against the 7 densest layers seen in vacuum on Ru and Rh, the mean absolute error was 0.10 of a layer (17% of the mean size) in rev-vdW-DF2, 0.14 (23%) in r²SCAN+rVV10, 0.10 (17%) in optB88-vdW and 0.08 (14%) in RPBE. Ours end where one more molecule binds by under 30 kT, partly at assumed temperatures, and Cl's and Br's were 56% and 31% too dense in rev-vdW-DF2, though slow sticking may limit the measured ones. Against 2 measured falls of binding with coverage on Ru, the mean absolute error was 0.18 eV (41% of the mean size) in rev-vdW-DF2, 0.15 (34%) in r²SCAN+rVV10, 0.18 (40%) in optB88-vdW and 0.07 (16%) in RPBE. So rev-vdW-DF2 met our pass mark (20% in the layers, and 0.2 eV and 50% in the falls). No measured case was of a large ligand, or on Mo or a compound.", "For 42 random fragments and faces, a search twice as long from another seed differed by 0.010 eV a copy on average over 216 counts (4% of their mean change with coverage), and 0.24 at worst, where no atom of the slab had moved by over 0.8 Å. Where one had, it was 0.037 eV a copy on average over 69 counts (11% of their mean change with coverage), and 0.23 at worst.", "In 54 random cases with no spin in the narrower cells, VASP's r²SCAN+rVV10 gave the changes in a copy's mean energy with coverage within 0.011 eV of this program's on average (2.4% of their mean size), and 0.05 eV at worst."], "search": "At each count the learned potential PET-MAD began 64 to 128 relaxations, of ordered and random arrangements and of changes to the lowest. Another learned potential also ranked the lowest, with short anneals. DFT relaxed up to 4 of each count, and a lower one may exist.", "reaction": "SiH4(g) → Si* + 2 H2(g)", "how_to_read": "A further copy's energy is the mean for those added since the row before. Structures have z from the clean slab's highest atom. Only the last listed copy vibrates, with everything else still, and it needn't be a typical one.", "clean_face_in_rev-vdW-DF2": {"sides_Å": [[11.2, 0.0], [-5.6, 10.31]], "repeats_of_its_smallest_cell": 4, "work_function_eV": 5.01, "highest_atoms_Å": "Si 0.46 4.22 -1.63; Si 6.07 4.22 -1.63; Si 0.46 9.38 -1.63; Si 6.07 9.37 -1.63; Si 2.33 1.64 -1.63; Si 7.93 1.64 -1.63; Si 2.33 6.80 -1.62; Si -3.27 6.80 -1.63; Ni 4.52 2.54 -1.64; Ni -1.08 2.54 -1.64; Ni 4.52 7.70 -1.64; Ni -1.08 7.70 -1.64; Ni 3.88 5.13 -1.64; Ni -1.72 5.12 -1.64; Ni 3.88 10.28 -1.64; Ni -1.72 10.28 -1.65; Si 5.20 0.91 -0.01; Si -0.39 0.91 -0.01; Si 5.21 6.07 -0.01; Si -0.39 6.07 -0.01; Si 3.19 3.49 0.00; Si 8.79 3.49 0.00; Si 3.19 8.65 0.00; Si -2.41 8.65 0.00; Ni 1.06 2.65 -0.09; Ni 6.66 2.65 -0.09; Ni 1.06 7.81 -0.09; Ni 6.66 7.81 -0.09; Ni 1.74 0.07 -0.09; Ni 7.34 0.07 -0.09; Ni 1.74 5.23 -0.09; Ni 7.34 5.23 -0.09"}, "layers": [{"copies": 1, "per_nm²": 0.9, "each_further_copy_eV": {"rev-vdW-DF2": -0.5, "r²SCAN+rVV10": -0.5, "optB88-vdW": -0.34, "RPBE": -0.27, "range": "0.23 eV, 57% of their mean size (0.16 eV without RPBE)", "signs": "agree"}, "in_rev-vdW-DF2": {"copies_by_their_bonds": {"Si to 2 Ni and 3 Si": 1}, "bonds_to_the_slab_Å": {"Si–Ni": "2.26 to 2.77", "Si–Si": "2.35 to 2.76"}, "mean_bader_charge_e": 0.29, "work_function_eV": 4.93, "largest_move_of_a_slab_atom_Å": 0.24, "the_last_copy's_wavenumbers_cm-1": "186 225 294", "structure_Å": "Si 3.30 6.54 0.92"}}, {"copies": 4, "per_nm²": 3.5, "each_further_copy_eV": {"rev-vdW-DF2": -0.49, "r²SCAN+rVV10": -0.47, "optB88-vdW": -0.36, "RPBE": -0.19, "range": "0.30 eV, 79% of their mean size (0.13 eV without RPBE)", "signs": "agree"}, "mean_of_all_copies_eV": {"rev-vdW-DF2": -0.49, "r²SCAN+rVV10": -0.48, "optB88-vdW": -0.35, "RPBE": -0.21}, "in_rev-vdW-DF2": {"copies_by_their_bonds": {"Si to 1 Ni and 2 Si": 2, "Si to 2 Ni and 3 Si": 2}, "bonds_to_the_slab_Å": {"Si–Ni": "2.19 to 2.53", "Si–Si": "2.32 to 2.90"}, "to_the_nearest_other_copy_Å": "3.68 to 4.08", "mean_bader_charge_e": 0.25, "work_function_eV": 4.84, "largest_move_of_a_slab_atom_Å": 0.3, "the_last_copy_is_bonded": "Si to 2 Ni and 3 Si", "the_last_copy's_wavenumbers_cm-1": "160 205 333", "structure_Å": "Si 3.44 0.28 1.30; Si -2.12 5.30 1.31; Si 3.04 6.65 1.11; Si 5.31 3.76 1.02"}}, {"copies": 8, "per_nm²": 6.9, "each_further_copy_eV": {"rev-vdW-DF2": -0.51, "r²SCAN+rVV10": -0.43, "optB88-vdW": -0.36, "RPBE": -0.23, "range": "0.28 eV, 73% of their mean size (0.15 eV without RPBE)", "signs": "agree"}, "mean_of_all_copies_eV": {"rev-vdW-DF2": -0.5, "r²SCAN+rVV10": -0.45, "optB88-vdW": -0.36, "RPBE": -0.22}, "in_rev-vdW-DF2": {"copies_by_their_bonds": {"Si to 1 Ni and 2 Si": 4, "Si to 2 Ni and 2 Si": 4}, "bonds_to_the_slab_Å": {"Si–Ni": "2.21 to 2.52", "Si–Si": "2.35 to 2.59"}, "to_the_nearest_other_copy_Å": "2.46 to 3.76", "contacts_of_bonding_length_between_copies": {"Si–Si": 4}, "mean_bader_charge_e": 0.18, "work_function_eV": 4.81, "largest_move_of_a_slab_atom_Å": 0.33, "the_last_copy_is_bonded": "Si to 2 Ni and 2 Si", "the_last_copy's_wavenumbers_cm-1": "174 222 314", "structure_Å": "Si 3.56 0.13 1.43; Si -2.78 6.61 1.44; Si 9.16 0.12 1.43; Si 2.82 6.61 1.44; Si -0.87 8.15 1.62; Si -0.31 3.78 1.19; Si 4.73 8.15 1.62; Si 5.29 3.78 1.19"}}, {"copies": 12, "per_nm²": 10.4, "each_further_copy_eV": {"rev-vdW-DF2": -0.11, "r²SCAN+rVV10": -0.04, "optB88-vdW": 0.0, "RPBE": 0.17, "range": "0.28 eV, of values near zero (0.11 eV without RPBE)", "signs": "differ, but only by RPBE's"}, "mean_of_all_copies_eV": {"rev-vdW-DF2": -0.37, "r²SCAN+rVV10": -0.31, "optB88-vdW": -0.24, "RPBE": -0.09}, "in_rev-vdW-DF2": {"copies_by_their_bonds": {"Si to 1 Ni and 2 Si": 4, "Si to 2 Ni": 3, "Si to 1 Si": 2, "Si to 2 Ni and 1 Si": 1, "Si to 1 Ni and 1 Si": 1, "Si to 2 Ni and 3 Si": 1}, "bonds_to_the_slab_Å": {"Si–Ni": "2.23 to 2.84", "Si–Si": "2.36 to 2.85"}, "to_the_nearest_other_copy_Å": "2.35 to 3.79", "contacts_of_bonding_length_between_copies": {"Si–Si": 13}, "mean_bader_charge_e": 0.11, "work_function_eV": 4.62, "largest_move_of_a_slab_atom_Å": 0.38, "the_last_copy_is_bonded": "Si to 1 Ni and 2 Si", "the_last_copy's_wavenumbers_cm-1": "163 208 251", "structure_Å": "Si -1.22 7.68 1.70; Si 5.12 3.15 1.57; Si 8.99 0.34 1.46; Si 0.28 9.57 1.74; Si 4.33 1.02 2.30; Si 5.50 5.42 2.28; Si 6.49 9.05 1.81; Si 4.19 8.62 2.31; Si -3.66 6.88 1.83; Si 1.96 0.94 1.88; Si -0.37 3.82 1.10; Si 3.26 6.39 1.76"}}, {"copies": 16, "per_nm²": 13.9, "each_further_copy_eV": {"rev-vdW-DF2": -0.33, "r²SCAN+rVV10": -0.32, "optB88-vdW": -0.27, "RPBE": -0.07, "range": "0.26 eV, 105% of their mean size (0.06 eV without RPBE)", "signs": "agree"}, "mean_of_all_copies_eV": {"rev-vdW-DF2": -0.36, "r²SCAN+rVV10": -0.32, "optB88-vdW": -0.25, "RPBE": -0.09}, "in_rev-vdW-DF2": {"copies_by_their_bonds": {"Si to 2 Ni": 4, "Si to 1 Si": 3, "no bond to the slab": 2, "Si to 1 Ni and 1 Si": 2, "Si to 2 Si": 2, "Si to 1 Ni and 2 Si": 1, "Si to 2 Ni and 1 Si": 1, "Si to 1 Ni": 1}, "bonds_to_the_slab_Å": {"Si–Ni": "2.29 to 2.73", "Si–Si": "2.35 to 2.90"}, "to_the_nearest_other_copy_Å": "2.31 to 2.41", "contacts_of_bonding_length_between_copies": {"Si–Si": 22}, "mean_bader_charge_e": 0.07, "work_function_eV": 4.72, "largest_move_of_a_slab_atom_Å": 0.54, "the_last_copy_is_bonded": "Si to 2 Ni", "the_last_copy's_wavenumbers_cm-1": "202 303 346", "structure_Å": "Si -0.29 8.55 1.55; Si -1.10 6.42 2.26; Si 4.27 1.33 2.30; Si 7.76 6.11 1.94; Si 6.13 0.00 3.04; Si -4.92 9.59 1.70; Si 1.97 1.23 1.93; Si 6.22 7.65 2.95; Si 2.84 5.49 2.23; Si 0.63 4.82 2.09; Si 7.49 1.65 1.86; Si 4.22 7.27 1.73; Si 0.44 2.70 2.99; Si -1.42 2.29 1.66; Si 4.36 3.67 2.15; Si 6.66 3.95 1.82"}}, {"copies": 18, "per_nm²": 15.6, "each_further_copy_eV": {"rev-vdW-DF2": 0.14, "r²SCAN+rVV10": 0.16, "optB88-vdW": 0.4, "RPBE": 0.41, "range": "0.27 eV, 97% of their mean size (0.26 eV without RPBE)", "signs": "agree"}, "mean_of_all_copies_eV": {"rev-vdW-DF2": -0.3, "r²SCAN+rVV10": -0.26, "optB88-vdW": -0.18, "RPBE": -0.03}, "in_rev-vdW-DF2": {"copies_by_their_bonds": {"Si to 2 Ni": 5, "Si to 1 Si": 4, "Si to 1 Ni and 2 Si": 3, "Si to 2 Ni and 1 Si": 3, "Si to 1 Ni and 1 Si": 1, "no bond to the slab": 1, "Si to 1 Ni": 1}, "bonds_to_the_slab_Å": {"Si–Ni": "2.32 to 2.85", "Si–Si": "2.33 to 2.88"}, "to_the_nearest_other_copy_Å": "2.30 to 2.38", "contacts_of_bonding_length_between_copies": {"Si–Si": 29}, "mean_bader_charge_e": 0.06, "work_function_eV": 4.47, "largest_move_of_a_slab_atom_Å": 0.5, "the_last_copy_is_bonded": "Si to 2 Ni and 1 Si", "the_last_copy's_wavenumbers_cm-1": "156 272 342", "structure_Å": "Si -0.60 8.28 1.57; Si -1.16 6.14 2.32; Si 4.18 1.48 2.41; Si 7.76 6.05 1.93; Si 6.01 0.01 2.48; Si -4.93 9.41 1.88; Si 1.94 1.09 2.05; Si 6.28 7.42 3.12; Si 2.21 6.51 1.91; Si 0.72 4.71 2.03; Si 7.70 1.72 1.92; Si 4.03 10.22 1.77; Si 0.58 2.69 3.18; Si 4.45 6.14 2.24; Si -1.13 2.45 1.60; Si 4.53 3.79 2.15; Si 6.81 3.90 1.82; Si 2.18 8.82 2.28"}}, {"copies": 20, "per_nm²": 17.3, "each_further_copy_eV": {"rev-vdW-DF2": 1.19, "r²SCAN+rVV10": 1.72, "optB88-vdW": 1.54, "RPBE": 1.37, "range": "0.53 eV, 36% of their mean size (0.53 eV without RPBE)", "signs": "agree"}, "mean_of_all_copies_eV": {"rev-vdW-DF2": -0.15, "r²SCAN+rVV10": -0.06, "optB88-vdW": 0.0, "RPBE": 0.11}, "in_rev-vdW-DF2": {"copies_by_their_bonds": {"Si to 1 Ni": 4, "Si to 1 Ni and 1 Si": 4, "Si to 2 Ni": 4, "Si to 1 Si": 4, "Si to 1 Ni and 2 Si": 2, "Si to 2 Ni and 1 Si": 2}, "bonds_to_the_slab_Å": {"Si–Ni": "2.30 to 2.77", "Si–Si": "2.41 to 2.79"}, "to_the_nearest_other_copy_Å": "2.37 to 2.47", "contacts_of_bonding_length_between_copies": {"Si–Si": 42}, "mean_bader_charge_e": 0.07, "work_function_eV": 4.55, "largest_move_of_a_slab_atom_Å": 0.72, "the_last_copy_is_bonded": "Si to 2 Ni and 1 Si", "the_last_copy's_wavenumbers_cm-1": "191 224 265", "structure_Å": "Si 2.29 2.54 3.12; Si 5.71 1.69 2.32; Si -4.74 9.57 1.86; Si 4.23 3.78 2.28; Si 0.86 9.57 1.85; Si -3.39 7.70 2.72; Si 0.11 1.70 2.33; Si 0.97 4.27 2.00; Si -0.03 7.06 2.26; Si 7.89 2.54 3.12; Si 6.57 4.27 1.99; Si -2.32 5.85 1.61; Si 5.57 7.06 2.26; Si 2.21 7.70 2.72; Si 8.81 0.90 1.53; Si -1.37 3.78 2.28; Si 4.12 9.06 2.26; Si 3.28 5.85 1.61; Si -1.48 9.06 2.26; Si 3.20 0.90 1.54"}}], "denser_layers": "With 24 copies DFT's relaxations left no such layer: a copy rose out of contact with the slab (1 start). So the last row is where the search ended, and a real layer may saturate before or after it.", "unevenness": "In rev-vdW-DF2 these counts lie above patches of a thinner and a denser layer: 12 (0.45 eV a cell). Either the copies gather into islands, or the cell or the search missed a lower arrangement.", "lower_structures": ["In rev-vdW-DF2, with 18 in the cell, a start in which a copy rose out of contact with the slab ended 0.50 eV a cell lower, so that layer is at best metastable.", "In rev-vdW-DF2, with 20 in the cell, a start in which a copy rose out of contact with the slab ended 2.38 eV a cell lower, so that layer is at best metastable."], "whether_the_methods_agree_on_further_copies": {"margin_eV": 0.05, "on_each_member's_sign": {"agree": 6, "disagree": 1}, "on_each_pair's_order": {"agree": 18, "disagree": 0, "too_close_to_tell": 3}}, "notes_on_the_results": {"doubts": ["The layer of 19 has no energy. In DFT a copy rose out of contact with the slab."]}, "run_times": ["a search for a fragment's layers with the learned potential PET-MAD (107 atoms): 2,720 s on 16 vCPUs (AMD EPYC).", "anneals by molecular dynamics, and relaxations with a learned potential, and not DFT, 9 runs (81 to 104 atoms): 74 to 131 s each on one shared H100.", "relaxations with a learned potential, and not DFT, 9 runs (81 to 104 atoms): 1 to 2 s each on one shared H100.", "rev-vdW-DF2 relaxation of a slab in our DFT code, 38 runs (80 to 104 atoms): 40 to 703 s each on 16 vCPUs (AMD EPYC, Intel Xeon).", "rev-vdW-DF2 single point on a slab in our DFT code, with a search for lower electronic states, 9 runs (80 to 100 atoms): 25 to 1,131 s each on 16 vCPUs (AMD EPYC, Intel Xeon).", "r²SCAN+rVV10 single point on a slab in our DFT code, with a search for lower electronic states, 8 runs (80 to 100 atoms): 114 to 471 s each on 16 vCPUs (AMD EPYC, Intel Xeon).", "optB88-vdW single point on a slab in our DFT code, with a search for lower electronic states, 8 runs (80 to 100 atoms): 35 to 184 s each on 16 vCPUs (AMD EPYC, Intel Xeon).", "RPBE single point on a slab in our DFT code, with a search for lower electronic states, 8 runs (80 to 100 atoms): 28 to 90 s each on 16 vCPUs (AMD EPYC, Intel Xeon).", "rev-vdW-DF2 force constants of an adsorbate by finite differences in our DFT code, 7 runs (81 to 100 atoms): 68 to 204 s each on 16 vCPUs (AMD EPYC, Intel Xeon)."]}